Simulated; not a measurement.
{"material": "amorphous Mg₀.₆Ti₀.₄O₁.₄ on 4H-SiC", "family": "amorphous insulators on GaN and silicon carbide", "design": {"channel": "4H-SiC", "host": "Mg", "guest": "Ti", "share": 0.4, "nitrogen": 0}, "what": "one periodic stack of amorphous Mg₀.₆Ti₀.₄O₁.₄ and 4H-SiC(0001), with two interfaces", "formula": "Mg27Ti18C120H24O75Si120", "method": "Quenched from the melt with the learned potential PET-MAD, and partly relaxed in r²SCAN with the channel's inner planes held. The barriers use this stack's line-up, HSE06 edges for the channel, and dielectric-dependent PBE0 edges for the vibrating glass. The channel is two mirrored halves, whose backs are capped with hydrogen and face each other across a gap.", "check_against_measurements": {"summary": "Barriers for holes were compared with 18 photoemission values from three groups, mostly of simple oxides on GaN. A change of insulator within one group's values was 0.63 eV off, against 1.03 eV for predicting no change, but among the metal oxides alone it was hardly better than predicting no change. Barriers for electrons failed the same check (1.6 eV off, no better than no change), and oxynitrides, the interface's own dipole and the other properties are unchecked.", "properties": {"barrier for holes": {"bar": "missed, with an error in a change of 0.63 eV, where 0.5 was allowed and predicting no change gives 1.03", "least_change_taken_as_resolved": "0.65 eV"}}, "failed": {"barrier for electrons": "an error in a change of 1.63 eV, against a bar of 0.50 and 1.60 for predicting no change"}}, "known_limit": "Against 12 measured cases on GaN and SiC, ten of this method's conduction edges were within about 0.8 eV, as often high as low. MgO's was about 3 eV too low, and that of an oxide of Al and Ti 1.5 eV too high. So a change in the barrier for electrons between insulators was no better than predicting none.", "caveats": ["By our own rule, a cell is partly crystallised if its cations' strongest Bragg peak is over half a perfect crystal's. Glassy ones have 0.15 to 0.4 of it, and some lie between.", "The hybrid's gaps of these glasses can miss those of real films by about 2 eV either way. Silica's is 9.9 eV against a measured 8.9 (Afanas'ev and Stesmans, 2000), and MgO's barriers on GaN are 2.3 eV for holes and 0.1 for electrons, against a measured 1.2 and 2.8 (Supardan and colleagues, 2019)."], "why_null": "On GaN, this method put the conduction edge about 3 eV too low for MgO, and 1.5 eV too high for an oxide of Al and Ti, so it gives no barrier for electrons for insulators like those.", "quench_ps": 13.8, "partly_crystallised": false, "strongest_bragg_peak_of_the_cations": 0.266, "barriers_ev": {"electrons": null, "holes": 2.51}, "r2scan_gap_at_one_k_point_ev": 1.443, "largest_force_left_ev_angstrom": 0.11, "structure_from_learned_potential": {"lattice_angstrom": [[9.228, 5.328, 0.0], [-9.228, 5.328, 0.0], [0.0, 0.0, 45.451]], "sites_fractional": [["Si", 0.0018, 0.5008, 0.6036], ["Si", 0.1612, 0.8338, 0.6029], ["Si", 0.9976, 0.0015, 0.6021], ["Si", 0.164, 0.3336, 0.6042], ["Si", 0.3329, 0.6692, 0.6045], ["Si", 0.3294, 0.1671, 0.6026], ["Si", 0.4967, 0.4987, 0.6024], ["Si", 0.6647, 0.8374, 0.6026], ["Si", 0.4991, 0.0021, 0.6036], ["Si", 0.6657, 0.3354, 0.6025], ["Si", 0.8324, 0.6696, 0.6015], ["Si", 0.833, 0.1697, 0.604], ["C", 0.1649, 0.6685, 0.5897], ["C", 0.3301, 0.0, 0.5898], ["C", 0.1641, 0.1681, 0.5892], ["C", 0.3298, 0.4998, 0.59], ["C", 0.4984, 0.8355, 0.589], ["C", 0.4979, 0.3321, 0.5888], ["C", 0.6646, 0.6681, 0.5889], ["C", 0.833, 0.0039, 0.5893], ["C", 0.6667, 0.1687, 0.5895], ["C", 0.8342, 0.5021, 0.5895], ["C", 0.998, 0.8357, 0.5885], ["C", 0.9994, 0.3342, 0.5897], ["Si", 0.1665, 0.667, 0.548], ["Si", 0.3329, 0.9997, 0.5479], ["Si", 0.1661, 0.1672, 0.5475], ["Si", 0.3323, 0.4999, 0.5481], ["Si", 0.4995, 0.8336, 0.5478], ["Si", 0.4995, 0.3328, 0.5474], ["Si", 0.666, 0.6669, 0.5475], ["Si", 0.8332, 0.0009, 0.5476], ["Si", 0.6667, 0.1667, 0.5478], ["Si", 0.8337, 0.5003, 0.5476], ["Si", 0.9998, 0.8338, 0.5471], ["Si", 0.0, 0.3334, 0.5479], ["C", 0.1667, 0.5, 0.5338], ["C", 0.3333, 0.8333, 0.5338], ["C", 0.1667, 1.0, 0.5338], ["C", 0.3333, 0.3333, 0.5338], ["C", 0.5, 0.6667, 0.5338], ["C", 0.5, 0.1667, 0.5338], ["C", 0.6667, 0.5, 0.5338], ["C", 0.8333, 0.8333, 0.5338], ["C", 0.6667, 1.0, 0.5338], ["C", 0.8333, 0.3333, 0.5338], ["C", 0.0, 0.6667, 0.5338], ["C", 0.0, 0.1667, 0.5338], ["Si", 0.1667, 0.5, 0.4921], ["Si", 0.3333, 0.8333, 0.4921], ["Si", 0.1667, 1.0, 0.4921], ["Si", 0.3333, 0.3333, 0.4921], ["Si", 0.5, 0.6667, 0.4921], ["Si", 0.5, 0.1667, 0.4921], ["Si", 0.6667, 0.5, 0.4921], ["Si", 0.8333, 0.8333, 0.4921], ["Si", 0.6667, 1.0, 0.4921], ["Si", 0.8333, 0.3333, 0.4921], ["Si", 0.0, 0.6667, 0.4921], ["Si", 0.0, 0.1667, 0.4921], ["C", 0.1667, 0.6667, 0.4783], ["C", 0.3333, 0.0, 0.4783], ["C", 0.1667, 0.1667, 0.4783], ["C", 0.3333, 0.5, 0.4783], ["C", 0.5, 0.8333, 0.4783], ["C", 0.5, 0.3333, 0.4783], ["C", 0.6667, 0.6667, 0.4783], ["C", 0.8333, 0.0, 0.4783], ["C", 0.6667, 0.1667, 0.4783], ["C", 0.8333, 0.5, 0.4783], ["C", 0.0, 0.8333, 0.4783], ["C", 0.0, 0.3333, 0.4783], ["Si", 0.1667, 0.6667, 0.4367], ["Si", 0.3333, 0.0, 0.4367], ["Si", 0.1667, 0.1667, 0.4367], ["Si", 0.3333, 0.5, 0.4367], ["Si", 0.5, 0.8333, 0.4367], ["Si", 0.5, 0.3333, 0.4367], ["Si", 0.6667, 0.6667, 0.4367], ["Si", 0.8333, 0.0, 0.4367], ["Si", 0.6667, 0.1667, 0.4367], ["Si", 0.8333, 0.5, 0.4367], ["Si", 0.0, 0.8333, 0.4367], ["Si", 0.0, 0.3333, 0.4367], ["C", 1.0, 0.5, 0.423], ["C", 0.1667, 0.8333, 0.423], ["C", 0.0, 0.0, 0.423], ["C", 0.1667, 0.3333, 0.423], ["C", 0.3333, 0.6667, 0.423], ["C", 0.3333, 0.1667, 0.423], ["C", 0.5, 0.5, 0.423], ["C", 0.6667, 0.8333, 0.423], ["C", 0.5, 1.0, 0.423], ["C", 0.6667, 0.3333, 0.423], ["C", 0.8333, 0.6667, 0.423], ["C", 0.8333, 0.1667, 0.423], ["Si", 1.0, 0.5, 0.3813], ["Si", 0.1667, 0.8333, 0.3813], ["Si", 0.0, 0.0, 0.3813], ["Si", 0.1667, 0.3333, 0.3813], ["Si", 0.3333, 0.6667, 0.3813], ["Si", 0.3333, 0.1667, 0.3813], ["Si", 0.5, 0.5, 0.3813], ["Si", 0.6667, 0.8333, 0.3813], ["Si", 0.5, 1.0, 0.3813], ["Si", 0.6667, 0.3333, 0.3813], ["Si", 0.8333, 0.6667, 0.3813], ["Si", 0.8333, 0.1667, 0.3813], ["C", 0.1667, 0.6667, 0.3675], ["C", 0.3333, 0.0, 0.3675], ["C", 0.1667, 0.1667, 0.3675], ["C", 0.3333, 0.5, 0.3675], ["C", 0.5, 0.8333, 0.3675], ["C", 0.5, 0.3333, 0.3675], ["C", 0.6667, 0.6667, 0.3675], ["C", 0.8333, 0.0, 0.3675], ["C", 0.6667, 0.1667, 0.3675], ["C", 0.8333, 0.5, 0.3675], ["C", 0.0, 0.8333, 0.3675], ["C", 0.0, 0.3333, 0.3675], ["H", 0.1667, 0.6667, 0.3439], ["H", 0.3333, 0.0, 0.3439], ["H", 0.1667, 0.1667, 0.3439], ["H", 0.3333, 0.5, 0.3439], ["H", 0.5, 0.8333, 0.3439], ["H", 0.5, 0.3333, 0.3439], ["H", 0.6667, 0.6667, 0.3439], ["H", 0.8333, 0.0, 0.3439], ["H", 0.6667, 0.1667, 0.3439], ["H", 0.8333, 0.5, 0.3439], ["H", 0.0, 0.8333, 0.3439], ["H", 0.0, 0.3333, 0.3439], ["Si", 0.0028, 0.501, 0.9999], ["Si", 0.1672, 0.8337, 0.0001], ["Si", 0.0006, 0.9999, 0.9995], ["Si", 0.1667, 0.3366, 0.0008], ["Si", 0.3379, 0.6713, 0.9994], ["Si", 0.3358, 0.1688, 0.999], ["Si", 0.5039, 0.5033, 0.0002], ["Si", 0.6697, 0.8386, 0.9989], ["Si", 0.5027, 0.0053, 0.9992], ["Si", 0.6696, 0.3362, 0.9994], ["Si", 0.8387, 0.6719, 0.0007], ["Si", 0.8377, 0.1699, 0.9997], ["C", 0.1686, 0.6681, 0.0136], ["C", 0.3344, 0.0015, 0.0131], ["C", 0.1682, 0.1683, 0.0131], ["C", 0.3362, 0.5031, 0.0136], ["C", 0.5031, 0.8382, 0.0135], ["C", 0.5021, 0.3347, 0.0137], ["C", 0.6699, 0.6709, 0.0134], ["C", 0.8362, 0.0032, 0.0136], ["C", 0.6698, 0.1695, 0.0132], ["C", 0.8361, 0.5026, 0.0135], ["C", 0.0036, 0.8363, 0.0144], ["C", 0.0007, 0.3353, 0.0144], ["Si", 0.1669, 0.6669, 0.0552], ["Si", 0.3335, 0.0003, 0.055], ["Si", 0.167, 0.1668, 0.055], ["Si", 0.3339, 0.5006, 0.0552], ["Si", 0.5006, 0.8343, 0.055], ["Si", 0.5002, 0.3333, 0.0552], ["Si", 0.6671, 0.6675, 0.0551], ["Si", 0.8337, 0.0006, 0.0551], ["Si", 0.6671, 0.167, 0.055], ["Si", 0.8337, 0.5003, 0.0552], ["Si", 0.0006, 0.8339, 0.0556], ["Si", 0.9999, 0.3335, 0.0556], ["C", 0.1667, 0.5, 0.0691], ["C", 0.3333, 0.8333, 0.0691], ["C", 0.1667, 1.0, 0.0691], ["C", 0.3333, 0.3333, 0.0691], ["C", 0.5, 0.6667, 0.0691], ["C", 0.5, 0.1667, 0.0691], ["C", 0.6667, 0.5, 0.0691], ["C", 0.8333, 0.8333, 0.0691], ["C", 0.6667, 1.0, 0.0691], ["C", 0.8333, 0.3333, 0.0691], ["C", 0.0, 0.6667, 0.0691], ["C", 0.0, 0.1667, 0.0691], ["Si", 0.1667, 0.5, 0.1108], ["Si", 0.3333, 0.8333, 0.1108], ["Si", 0.1667, 1.0, 0.1108], ["Si", 0.3333, 0.3333, 0.1108], ["Si", 0.5, 0.6667, 0.1108], ["Si", 0.5, 0.1667, 0.1108], ["Si", 0.6667, 0.5, 0.1108], ["Si", 0.8333, 0.8333, 0.1108], ["Si", 0.6667, 1.0, 0.1108], ["Si", 0.8333, 0.3333, 0.1108], ["Si", 0.0, 0.6667, 0.1108], ["Si", 0.0, 0.1667, 0.1108], ["C", 0.1667, 0.6667, 0.1247], ["C", 0.3333, 0.0, 0.1247], ["C", 0.1667, 0.1667, 0.1247], ["C", 0.3333, 0.5, 0.1247], ["C", 0.5, 0.8333, 0.1247], ["C", 0.5, 0.3333, 0.1247], ["C", 0.6667, 0.6667, 0.1247], ["C", 0.8333, 0.0, 0.1247], ["C", 0.6667, 0.1667, 0.1247], ["C", 0.8333, 0.5, 0.1247], ["C", 0.0, 0.8333, 0.1247], ["C", 0.0, 0.3333, 0.1247], ["Si", 0.1667, 0.6667, 0.1662], ["Si", 0.3333, 0.0, 0.1662], ["Si", 0.1667, 0.1667, 0.1662], ["Si", 0.3333, 0.5, 0.1662], ["Si", 0.5, 0.8333, 0.1662], ["Si", 0.5, 0.3333, 0.1662], ["Si", 0.6667, 0.6667, 0.1662], ["Si", 0.8333, 0.0, 0.1662], ["Si", 0.6667, 0.1667, 0.1662], ["Si", 0.8333, 0.5, 0.1662], ["Si", 0.0, 0.8333, 0.1662], ["Si", 0.0, 0.3333, 0.1662], ["C", 1.0, 0.5, 0.1799], ["C", 0.1667, 0.8333, 0.1799], ["C", 0.0, 0.0, 0.1799], ["C", 0.1667, 0.3333, 0.1799], ["C", 0.3333, 0.6667, 0.1799], ["C", 0.3333, 0.1667, 0.1799], ["C", 0.5, 0.5, 0.1799], ["C", 0.6667, 0.8333, 0.1799], ["C", 0.5, 1.0, 0.1799], ["C", 0.6667, 0.3333, 0.1799], ["C", 0.8333, 0.6667, 0.1799], ["C", 0.8333, 0.1667, 0.1799], ["Si", 1.0, 0.5, 0.2216], ["Si", 0.1667, 0.8333, 0.2216], ["Si", 0.0, 0.0, 0.2216], ["Si", 0.1667, 0.3333, 0.2216], ["Si", 0.3333, 0.6667, 0.2216], ["Si", 0.3333, 0.1667, 0.2216], ["Si", 0.5, 0.5, 0.2216], ["Si", 0.6667, 0.8333, 0.2216], ["Si", 0.5, 1.0, 0.2216], ["Si", 0.6667, 0.3333, 0.2216], ["Si", 0.8333, 0.6667, 0.2216], ["Si", 0.8333, 0.1667, 0.2216], ["C", 0.1667, 0.6667, 0.2355], ["C", 0.3333, 0.0, 0.2355], ["C", 0.1667, 0.1667, 0.2355], ["C", 0.3333, 0.5, 0.2355], ["C", 0.5, 0.8333, 0.2355], ["C", 0.5, 0.3333, 0.2355], ["C", 0.6667, 0.6667, 0.2355], ["C", 0.8333, 0.0, 0.2355], ["C", 0.6667, 0.1667, 0.2355], ["C", 0.8333, 0.5, 0.2355], ["C", 0.0, 0.8333, 0.2355], ["C", 0.0, 0.3333, 0.2355], ["H", 0.1667, 0.6667, 0.259], ["H", 0.3333, 0.0, 0.259], ["H", 0.1667, 0.1667, 0.259], ["H", 0.3333, 0.5, 0.259], ["H", 0.5, 0.8333, 0.259], ["H", 0.5, 0.3333, 0.259], ["H", 0.6667, 0.6667, 0.259], ["H", 0.8333, 0.0, 0.259], ["H", 0.6667, 0.1667, 0.259], ["H", 0.8333, 0.5, 0.259], ["H", 0.0, 0.8333, 0.259], ["H", 0.0, 0.3333, 0.259], ["Ti", 0.3674, 0.7931, 0.8749], ["Mg", 0.3258, 0.9971, 0.9397], ["O", 0.5346, 0.199, 0.6908], ["O", 0.9634, 0.6957, 0.6925], ["O", 0.5025, 0.4949, 0.6378], ["O", 0.5104, 0.9121, 0.7444], ["Ti", 0.1137, 0.9324, 0.7878], ["O", 0.6703, 0.8521, 0.9633], ["O", 0.0939, 0.4253, 0.8568], ["O", 0.1549, 0.9882, 0.9174], ["O", 0.6763, 0.7176, 0.7363], ["O", 0.7526, 0.7508, 0.8574], ["Ti", 0.8104, 0.6762, 0.8872], ["Mg", 0.9161, 0.0508, 0.8336], ["Ti", 0.9928, 0.8289, 0.9366], ["O", 0.1643, 0.5109, 0.7865], ["O", 0.041, 0.1939, 0.9157], ["O", 0.6532, 0.5154, 0.9033], ["Mg", 0.466, 0.2867, 0.7225], ["Mg", 0.2951, 0.2177, 0.8372], ["O", 0.8715, 0.3067, 0.9104], ["Mg", 0.8377, 0.5098, 0.66], ["O", 0.6687, 0.3409, 0.6389], ["Ti", 0.1271, 0.3903, 0.8176], ["O", 0.6382, 0.1051, 0.7896], ["O", 0.2014, 0.729, 0.8588], ["Mg", 0.5072, 0.8499, 0.9418], ["Mg", 0.835, 0.1803, 0.7742], ["Mg", 0.1376, 0.4398, 0.7444], ["O", 0.2681, 0.8828, 0.7844], ["Ti", 0.9218, 0.4869, 0.7252], ["O", 0.9792, 0.6823, 0.9115], ["Mg", 0.1412, 0.8319, 0.7206], ["O", 0.0081, 0.1692, 0.6884], ["O", 0.5912, 0.219, 0.8981], ["O", 0.326, 0.2851, 0.6906], ["O", 0.4493, 0.1135, 0.7436], ["O", 0.1492, 0.5075, 0.9135], ["O", 0.0149, 0.4961, 0.9636], ["Ti", 0.4942, 0.0262, 0.7103], ["O", 0.848, 0.6769, 0.9645], ["O", 0.9922, 0.7149, 0.7969], ["O", 0.32, 0.1782, 0.6388], ["O", 0.666, 0.0071, 0.9148], ["Mg", 0.6812, 0.5119, 0.9459], ["O", 0.8873, 0.6145, 0.8562], ["O", 0.8573, 0.373, 0.6877], ["O", 0.3436, 0.6848, 0.9639], ["O", 0.6542, 0.5246, 0.6856], ["O", 0.9984, 0.4891, 0.64], ["Mg", 0.2997, 0.2932, 0.7775], ["Mg", 0.1374, 0.6735, 0.7821], ["O", 0.33, 0.1477, 0.8746], ["Mg", 0.0312, 0.5719, 0.8773], ["O", 0.7891, 0.5389, 0.7387], ["O", 0.3337, 0.3432, 0.9047], ["Mg", 0.1812, 0.671, 0.9401], ["Mg", 0.8361, 0.9989, 0.9379], ["Ti", 0.7703, 0.6635, 0.7107], ["O", 0.9164, 0.3529, 0.7483], ["O", 0.1151, 0.997, 0.69], ["Ti", 0.019, 0.3615, 0.6713], ["Ti", 0.0, 0.8483, 0.6651], ["O", 0.8318, 0.1712, 0.6407], ["Mg", 0.6666, 0.1755, 0.6625], ["O", 0.8395, 0.6775, 0.6382], ["Mg", 0.2709, 0.4795, 0.8848], ["O", 0.4252, 0.6526, 0.8675], ["Mg", 0.8081, 0.0016, 0.6655], ["Mg", 0.6401, 0.5618, 0.7659], ["O", 0.3369, 0.1704, 0.9628], ["Mg", 0.6869, 0.1937, 0.9389], ["Ti", 0.8575, 0.712, 0.8231], ["O", 0.4977, 0.0093, 0.6394], ["O", 0.9585, 0.9144, 0.8136], ["Ti", 0.1718, 0.1411, 0.8956], ["O", 0.9856, 0.9787, 0.9638], ["O", 0.6738, 0.8427, 0.6382], ["O", 0.6804, 0.6222, 0.8064], ["O", 0.148, 0.2557, 0.7468], ["O", 0.2908, 0.3797, 0.8166], ["O", 0.0001, 0.9982, 0.6391], ["O", 0.161, 0.8299, 0.9632], ["Mg", 0.5, 0.3356, 0.6618], ["O", 0.8024, 0.1109, 0.8585], ["O", 0.3306, 0.6777, 0.6395], ["Ti", 0.184, 0.1833, 0.6668], ["O", 0.3196, 0.8884, 0.6978], ["O", 0.6755, 0.3416, 0.9634], ["O", 0.0915, 0.1485, 0.8603], ["O", 0.9766, 0.2176, 0.8059], ["O", 0.163, 0.3405, 0.9648], ["O", 0.5073, 0.4975, 0.9641], ["Ti", 0.4985, 0.323, 0.8858], ["Mg", 0.9712, 0.2467, 0.8793], ["O", 0.0768, 0.9501, 0.748], ["O", 0.8569, 0.8382, 0.9137], ["Ti", 0.0174, 0.3518, 0.9367], ["O", 0.1486, 0.3186, 0.6412], ["O", 0.1254, 0.4608, 0.7002], ["O", 0.8203, 0.83, 0.6847], ["O", 0.2446, 0.1128, 0.7997], ["O", 0.8472, 0.1789, 0.9631], ["O", 0.4671, 0.3974, 0.7551], ["O", 0.094, 0.6399, 0.7392], ["Mg", 0.6529, 0.6689, 0.6557], ["O", 0.6523, 0.0129, 0.6934], ["Ti", 0.6532, 0.0906, 0.8808], ["Mg", 0.33, 0.342, 0.9478], ["Mg", 0.5484, 0.6003, 0.8419], ["O", 0.8619, 0.0476, 0.7442], ["O", 0.1475, 0.8366, 0.6398], ["Ti", 0.031, 0.093, 0.7282], ["Ti", 0.469, 0.0067, 0.7728], ["Mg", 0.6735, 0.898, 0.7284], ["O", 0.345, 0.8326, 0.9148], ["Mg", 0.3279, 0.8364, 0.6575], ["O", 0.5019, 0.9675, 0.8591], ["O", 0.5079, 0.3968, 0.851], ["O", 0.5035, 0.0179, 0.9626]]}, "structure_after_r2scan": {"lattice_angstrom": [[9.228, 5.328, 0.0], [-9.228, 5.328, 0.0], [0.0, 0.0, 45.451]], "sites_fractional": [["Si", 0.0013, 0.4987, 0.6037], ["Si", 0.161, 0.8324, 0.6028], ["Si", 0.9973, 0.9996, 0.6022], ["Si", 0.1639, 0.3322, 0.604], ["Si", 0.3326, 0.6676, 0.6045], ["Si", 0.329, 0.1659, 0.6025], ["Si", 0.4967, 0.4976, 0.6027], ["Si", 0.6642, 0.8351, 0.6027], ["Si", 0.499, 0.0006, 0.6034], ["Si", 0.6649, 0.3333, 0.6025], ["Si", 0.8326, 0.668, 0.6016], ["Si", 0.8326, 0.1677, 0.6038], ["C", 0.1645, 0.6669, 0.5898], ["C", 0.33, 0.999, 0.5898], ["C", 0.1636, 0.1666, 0.5892], ["C", 0.3301, 0.4988, 0.5901], ["C", 0.4984, 0.8341, 0.5891], ["C", 0.4976, 0.3312, 0.5889], ["C", 0.6646, 0.6666, 0.5891], ["C", 0.8325, 0.0019, 0.5894], ["C", 0.6665, 0.1673, 0.5895], ["C", 0.8337, 0.5004, 0.5896], ["C", 0.9978, 0.8343, 0.5885], ["C", 0.9992, 0.3327, 0.5897], ["Si", 0.1663, 0.6667, 0.548], ["Si", 0.3327, 0.9995, 0.5478], ["Si", 0.166, 0.1669, 0.5475], ["Si", 0.3324, 0.4997, 0.5481], ["Si", 0.4995, 0.8333, 0.5479], ["Si", 0.4994, 0.3326, 0.5475], ["Si", 0.666, 0.6666, 0.5476], ["Si", 0.8332, 0.0007, 0.5477], ["Si", 0.6667, 0.1664, 0.5478], ["Si", 0.8336, 0.5, 0.5477], ["Si", 0.9997, 0.8335, 0.5472], ["Si", 0.0, 0.3332, 0.5479], ["C", 0.1667, 0.5, 0.5338], ["C", 0.3333, 0.8333, 0.5338], ["C", 0.1667, 1.0, 0.5338], ["C", 0.3333, 0.3333, 0.5338], ["C", 0.5, 0.6667, 0.5338], ["C", 0.5, 0.1667, 0.5338], ["C", 0.6667, 0.5, 0.5338], ["C", 0.8333, 0.8333, 0.5338], ["C", 0.6667, 1.0, 0.5338], ["C", 0.8333, 0.3333, 0.5338], ["C", 0.0, 0.6667, 0.5338], ["C", 0.0, 0.1667, 0.5338], ["Si", 0.1667, 0.5, 0.4921], ["Si", 0.3333, 0.8333, 0.4921], ["Si", 0.1667, 1.0, 0.4921], ["Si", 0.3333, 0.3333, 0.4921], ["Si", 0.5, 0.6667, 0.4921], ["Si", 0.5, 0.1667, 0.4921], ["Si", 0.6667, 0.5, 0.4921], ["Si", 0.8333, 0.8333, 0.4921], ["Si", 0.6667, 1.0, 0.4921], ["Si", 0.8333, 0.3333, 0.4921], ["Si", 0.0, 0.6667, 0.4921], ["Si", 0.0, 0.1667, 0.4921], ["C", 0.1667, 0.6667, 0.4783], ["C", 0.3333, 0.0, 0.4783], ["C", 0.1667, 0.1667, 0.4783], ["C", 0.3333, 0.5, 0.4783], ["C", 0.5, 0.8333, 0.4783], ["C", 0.5, 0.3333, 0.4783], ["C", 0.6667, 0.6667, 0.4783], ["C", 0.8333, 0.0, 0.4783], ["C", 0.6667, 0.1667, 0.4783], ["C", 0.8333, 0.5, 0.4783], ["C", 0.0, 0.8333, 0.4783], ["C", 0.0, 0.3333, 0.4783], ["Si", 0.1667, 0.6667, 0.4367], ["Si", 0.3333, 0.0, 0.4367], ["Si", 0.1667, 0.1667, 0.4367], ["Si", 0.3333, 0.5, 0.4367], ["Si", 0.5, 0.8333, 0.4367], ["Si", 0.5, 0.3333, 0.4367], ["Si", 0.6667, 0.6667, 0.4367], ["Si", 0.8333, 0.0, 0.4367], ["Si", 0.6667, 0.1667, 0.4367], ["Si", 0.8333, 0.5, 0.4367], ["Si", 0.0, 0.8333, 0.4367], ["Si", 0.0, 0.3333, 0.4367], ["C", 1.0, 0.5, 0.423], ["C", 0.1667, 0.8333, 0.423], ["C", 0.0, 0.0, 0.423], ["C", 0.1667, 0.3333, 0.423], ["C", 0.3333, 0.6667, 0.423], ["C", 0.3333, 0.1667, 0.423], ["C", 0.5, 0.5, 0.423], ["C", 0.6667, 0.8333, 0.423], ["C", 0.5, 1.0, 0.423], ["C", 0.6667, 0.3333, 0.423], ["C", 0.8333, 0.6667, 0.423], ["C", 0.8333, 0.1667, 0.423], ["Si", 1.0, 0.5, 0.3813], ["Si", 0.1667, 0.8333, 0.3813], ["Si", 0.0, 0.0, 0.3813], ["Si", 0.1667, 0.3333, 0.3813], ["Si", 0.3333, 0.6667, 0.3813], ["Si", 0.3333, 0.1667, 0.3813], ["Si", 0.5, 0.5, 0.3813], ["Si", 0.6667, 0.8333, 0.3813], ["Si", 0.5, 1.0, 0.3813], ["Si", 0.6667, 0.3333, 0.3813], ["Si", 0.8333, 0.6667, 0.3813], ["Si", 0.8333, 0.1667, 0.3813], ["C", 0.1667, 0.6667, 0.3675], ["C", 0.3333, 0.0, 0.3675], ["C", 0.1667, 0.1667, 0.3675], ["C", 0.3333, 0.5, 0.3675], ["C", 0.5, 0.8333, 0.3675], ["C", 0.5, 0.3333, 0.3675], ["C", 0.6667, 0.6667, 0.3675], ["C", 0.8333, 0.0, 0.3675], ["C", 0.6667, 0.1667, 0.3675], ["C", 0.8333, 0.5, 0.3675], ["C", 0.0, 0.8333, 0.3675], ["C", 0.0, 0.3333, 0.3675], ["H", 0.1667, 0.6667, 0.3439], ["H", 0.3333, 0.0, 0.3439], ["H", 0.1667, 0.1667, 0.3439], ["H", 0.3333, 0.5, 0.3439], ["H", 0.5, 0.8333, 0.3439], ["H", 0.5, 0.3333, 0.3439], ["H", 0.6667, 0.6667, 0.3439], ["H", 0.8333, 0.0, 0.3439], ["H", 0.6667, 0.1667, 0.3439], ["H", 0.8333, 0.5, 0.3439], ["H", 0.0, 0.8333, 0.3439], ["H", 0.0, 0.3333, 0.3439], ["Si", 0.0022, 0.4985, 1.0], ["Si", 0.1663, 0.831, 0.0003], ["Si", 0.9996, 0.9968, 0.9996], ["Si", 0.166, 0.3344, 0.0009], ["Si", 0.3371, 0.6689, 0.9997], ["Si", 0.3351, 0.1662, 0.9991], ["Si", 0.5027, 0.5007, 0.0001], ["Si", 0.6685, 0.8357, 0.9991], ["Si", 0.5021, 0.0027, 0.9993], ["Si", 0.6687, 0.3334, 0.9994], ["Si", 0.8375, 0.6691, 0.0009], ["Si", 0.8373, 0.1675, 0.9998], ["C", 0.1679, 0.6659, 0.0136], ["C", 0.3338, 0.9993, 0.013], ["C", 0.1674, 0.1661, 0.0129], ["C", 0.3355, 0.5009, 0.0136], ["C", 0.5024, 0.836, 0.0136], ["C", 0.5016, 0.3326, 0.0136], ["C", 0.669, 0.6685, 0.0133], ["C", 0.8356, 0.0009, 0.0135], ["C", 0.6694, 0.1674, 0.0131], ["C", 0.8356, 0.5002, 0.0134], ["C", 0.0028, 0.8339, 0.0144], ["C", 0.0003, 0.3332, 0.0144], ["Si", 0.1667, 0.6664, 0.0552], ["Si", 0.3334, 0.9998, 0.055], ["Si", 0.1667, 0.1663, 0.055], ["Si", 0.3338, 0.5002, 0.0552], ["Si", 0.5005, 0.834, 0.055], ["Si", 0.5001, 0.3329, 0.0551], ["Si", 0.6668, 0.667, 0.0551], ["Si", 0.8336, 0.0002, 0.0551], ["Si", 0.6671, 0.1666, 0.055], ["Si", 0.8336, 0.4998, 0.0552], ["Si", 0.0005, 0.8335, 0.0556], ["Si", 0.9998, 0.3331, 0.0556], ["C", 0.1667, 0.5, 0.0691], ["C", 0.3333, 0.8333, 0.0691], ["C", 0.1667, 1.0, 0.0691], ["C", 0.3333, 0.3333, 0.0691], ["C", 0.5, 0.6667, 0.0691], ["C", 0.5, 0.1667, 0.0691], ["C", 0.6667, 0.5, 0.0691], ["C", 0.8333, 0.8333, 0.0691], ["C", 0.6667, 1.0, 0.0691], ["C", 0.8333, 0.3333, 0.0691], ["C", 0.0, 0.6667, 0.0691], ["C", 0.0, 0.1667, 0.0691], ["Si", 0.1667, 0.5, 0.1108], ["Si", 0.3333, 0.8333, 0.1108], ["Si", 0.1667, 1.0, 0.1108], ["Si", 0.3333, 0.3333, 0.1108], ["Si", 0.5, 0.6667, 0.1108], ["Si", 0.5, 0.1667, 0.1108], ["Si", 0.6667, 0.5, 0.1108], ["Si", 0.8333, 0.8333, 0.1108], ["Si", 0.6667, 1.0, 0.1108], ["Si", 0.8333, 0.3333, 0.1108], ["Si", 0.0, 0.6667, 0.1108], ["Si", 0.0, 0.1667, 0.1108], ["C", 0.1667, 0.6667, 0.1247], ["C", 0.3333, 0.0, 0.1247], ["C", 0.1667, 0.1667, 0.1247], ["C", 0.3333, 0.5, 0.1247], ["C", 0.5, 0.8333, 0.1247], ["C", 0.5, 0.3333, 0.1247], ["C", 0.6667, 0.6667, 0.1247], ["C", 0.8333, 0.0, 0.1247], ["C", 0.6667, 0.1667, 0.1247], ["C", 0.8333, 0.5, 0.1247], ["C", 0.0, 0.8333, 0.1247], ["C", 0.0, 0.3333, 0.1247], ["Si", 0.1667, 0.6667, 0.1662], ["Si", 0.3333, 0.0, 0.1662], ["Si", 0.1667, 0.1667, 0.1662], ["Si", 0.3333, 0.5, 0.1662], ["Si", 0.5, 0.8333, 0.1662], ["Si", 0.5, 0.3333, 0.1662], ["Si", 0.6667, 0.6667, 0.1662], ["Si", 0.8333, 0.0, 0.1662], ["Si", 0.6667, 0.1667, 0.1662], ["Si", 0.8333, 0.5, 0.1662], ["Si", 0.0, 0.8333, 0.1662], ["Si", 0.0, 0.3333, 0.1662], ["C", 1.0, 0.5, 0.1799], ["C", 0.1667, 0.8333, 0.1799], ["C", 0.0, 0.0, 0.1799], ["C", 0.1667, 0.3333, 0.1799], ["C", 0.3333, 0.6667, 0.1799], ["C", 0.3333, 0.1667, 0.1799], ["C", 0.5, 0.5, 0.1799], ["C", 0.6667, 0.8333, 0.1799], ["C", 0.5, 1.0, 0.1799], ["C", 0.6667, 0.3333, 0.1799], ["C", 0.8333, 0.6667, 0.1799], ["C", 0.8333, 0.1667, 0.1799], ["Si", 1.0, 0.5, 0.2216], ["Si", 0.1667, 0.8333, 0.2216], ["Si", 0.0, 0.0, 0.2216], ["Si", 0.1667, 0.3333, 0.2216], ["Si", 0.3333, 0.6667, 0.2216], ["Si", 0.3333, 0.1667, 0.2216], ["Si", 0.5, 0.5, 0.2216], ["Si", 0.6667, 0.8333, 0.2216], ["Si", 0.5, 1.0, 0.2216], ["Si", 0.6667, 0.3333, 0.2216], ["Si", 0.8333, 0.6667, 0.2216], ["Si", 0.8333, 0.1667, 0.2216], ["C", 0.1667, 0.6667, 0.2355], ["C", 0.3333, 0.0, 0.2355], ["C", 0.1667, 0.1667, 0.2355], ["C", 0.3333, 0.5, 0.2355], ["C", 0.5, 0.8333, 0.2355], ["C", 0.5, 0.3333, 0.2355], ["C", 0.6667, 0.6667, 0.2355], ["C", 0.8333, 0.0, 0.2355], ["C", 0.6667, 0.1667, 0.2355], ["C", 0.8333, 0.5, 0.2355], ["C", 0.0, 0.8333, 0.2355], ["C", 0.0, 0.3333, 0.2355], ["H", 0.1667, 0.6667, 0.259], ["H", 0.3333, 0.0, 0.259], ["H", 0.1667, 0.1667, 0.259], ["H", 0.3333, 0.5, 0.259], ["H", 0.5, 0.8333, 0.259], ["H", 0.5, 0.3333, 0.259], ["H", 0.6667, 0.6667, 0.259], ["H", 0.8333, 0.0, 0.259], ["H", 0.6667, 0.1667, 0.259], ["H", 0.8333, 0.5, 0.259], ["H", 0.0, 0.8333, 0.259], ["H", 0.0, 0.3333, 0.259], ["Ti", 0.3664, 0.7818, 0.8754], ["Mg", 0.3244, 0.992, 0.9403], ["O", 0.5322, 0.1892, 0.691], ["O", 0.9676, 0.6924, 0.6923], ["O", 0.5037, 0.4934, 0.6382], ["O", 0.5101, 0.8951, 0.7434], ["Ti", 0.1115, 0.917, 0.7877], ["O", 0.6689, 0.8478, 0.9635], ["O", 0.0927, 0.411, 0.8564], ["O", 0.1526, 0.9794, 0.9177], ["O", 0.675, 0.7026, 0.7364], ["O", 0.7537, 0.7406, 0.8572], ["Ti", 0.8118, 0.6674, 0.8876], ["Mg", 0.9146, 0.0368, 0.834], ["Ti", 0.9895, 0.8214, 0.9374], ["O", 0.1628, 0.4956, 0.7865], ["O", 0.0432, 0.188, 0.9158], ["O", 0.6529, 0.5075, 0.9033], ["Mg", 0.4612, 0.2716, 0.7227], ["Mg", 0.2918, 0.2021, 0.8374], ["O", 0.8722, 0.2994, 0.9103], ["Mg", 0.8348, 0.5043, 0.6602], ["O", 0.6671, 0.3363, 0.6389], ["Ti", 0.1237, 0.3732, 0.8174], ["O", 0.637, 0.0836, 0.7896], ["O", 0.2011, 0.716, 0.8589], ["Mg", 0.5059, 0.8443, 0.9423], ["Mg", 0.8331, 0.1615, 0.7736], ["Mg", 0.1352, 0.424, 0.7443], ["O", 0.2664, 0.8677, 0.7829], ["Ti", 0.9225, 0.471, 0.7249], ["O", 0.9772, 0.6738, 0.9119], ["Mg", 0.1422, 0.8164, 0.7212], ["O", 0.0069, 0.164, 0.688], ["O", 0.5919, 0.2108, 0.8976], ["O", 0.3264, 0.281, 0.6907], ["O", 0.4531, 0.1014, 0.7438], ["O", 0.1474, 0.5024, 0.9131], ["O", 0.014, 0.4914, 0.9636], ["Ti", 0.4953, 0.0165, 0.71], ["O", 0.8457, 0.6718, 0.9646], ["O", 0.9922, 0.7022, 0.797], ["O", 0.3192, 0.1757, 0.6388], ["O", 0.6652, 0.9996, 0.9149], ["Mg", 0.6785, 0.5071, 0.9461], ["O", 0.8884, 0.6037, 0.8566], ["O", 0.8515, 0.3615, 0.6872], ["O", 0.3421, 0.6812, 0.9642], ["O", 0.6605, 0.5191, 0.6852], ["O", 0.9962, 0.4854, 0.6401], ["Mg", 0.2968, 0.2763, 0.7774], ["Mg", 0.1349, 0.6579, 0.7822], ["O", 0.3295, 0.1375, 0.8754], ["Mg", 0.032, 0.5622, 0.8785], ["O", 0.7912, 0.5269, 0.7382], ["O", 0.3331, 0.3346, 0.9047], ["Mg", 0.18, 0.6653, 0.9404], ["Mg", 0.8347, 0.9924, 0.9385], ["Ti", 0.7744, 0.6554, 0.7111], ["O", 0.9133, 0.3366, 0.7485], ["O", 0.1151, 0.9948, 0.6901], ["Ti", 0.0143, 0.3531, 0.6703], ["Ti", 0.0014, 0.8435, 0.6649], ["O", 0.8329, 0.1687, 0.6407], ["Mg", 0.6655, 0.1703, 0.6622], ["O", 0.8411, 0.6754, 0.6384], ["Mg", 0.2679, 0.4684, 0.8849], ["O", 0.4247, 0.6412, 0.8681], ["Mg", 0.8114, 0.9971, 0.6647], ["Mg", 0.6408, 0.5456, 0.7659], ["O", 0.3352, 0.1656, 0.9628], ["Mg", 0.6868, 0.1892, 0.939], ["Ti", 0.857, 0.6988, 0.8235], ["O", 0.4975, 0.0067, 0.6391], ["O", 0.9573, 0.9003, 0.8138], ["Ti", 0.1704, 0.1316, 0.896], ["O", 0.984, 0.9727, 0.9638], ["O", 0.6741, 0.8386, 0.6383], ["O", 0.6801, 0.6078, 0.8066], ["O", 0.1471, 0.2402, 0.7463], ["O", 0.2865, 0.3622, 0.8162], ["O", 0.9991, 0.9955, 0.6392], ["O", 0.1595, 0.825, 0.9633], ["Mg", 0.4996, 0.3319, 0.6618], ["O", 0.8008, 0.0991, 0.8587], ["O", 0.3294, 0.6749, 0.6395], ["Ti", 0.1833, 0.1796, 0.6667], ["O", 0.3197, 0.8797, 0.6978], ["O", 0.6745, 0.3372, 0.9632], ["O", 0.09, 0.1368, 0.8604], ["O", 0.9745, 0.2007, 0.8054], ["O", 0.1623, 0.3374, 0.9647], ["O", 0.5049, 0.4929, 0.9641], ["Ti", 0.4969, 0.313, 0.8858], ["Mg", 0.9687, 0.2345, 0.8796], ["O", 0.0744, 0.9353, 0.7477], ["O", 0.8544, 0.8295, 0.9137], ["Ti", 0.0163, 0.3469, 0.9373], ["O", 0.1477, 0.3158, 0.6411], ["O", 0.1159, 0.4497, 0.7002], ["O", 0.8201, 0.825, 0.6855], ["O", 0.2421, 0.0965, 0.7999], ["O", 0.8473, 0.1755, 0.963], ["O", 0.4665, 0.381, 0.7556], ["O", 0.0932, 0.6246, 0.7394], ["Mg", 0.6557, 0.6664, 0.6561], ["O", 0.6525, 0.005, 0.6929], ["Ti", 0.6508, 0.0793, 0.8807], ["Mg", 0.3281, 0.3362, 0.9479], ["Mg", 0.5506, 0.5894, 0.8428], ["O", 0.8606, 0.0318, 0.7432], ["O", 0.1475, 0.8345, 0.6398], ["Ti", 0.0303, 0.0782, 0.7271], ["Ti", 0.4695, 0.9882, 0.7721], ["Mg", 0.674, 0.883, 0.7265], ["O", 0.3442, 0.8245, 0.9147], ["Mg", 0.3279, 0.8349, 0.6569], ["O", 0.4996, 0.9551, 0.8591], ["O", 0.505, 0.3844, 0.8509], ["O", 0.5029, 0.0132, 0.9626]]}, "definitions": "The barrier for holes is the channel's valence edge less the insulator's, and that for electrons is the insulator's conduction edge less the channel's. By our own rule, the glass's valence edge passes over one filled level for every 20 anions, which in oxides usually puts it 0.2 to 0.7 eV under the highest, and with nitrogen can put it further. Its conduction edge passes over up to as many empty levels that are spread over fewer than ten atoms.", "run_times": ["r²SCAN and HSE06 on the channel's crystal (8 atoms): 8 s on 16 vCPUs (Intel Xeon).", "melt, quench and vibrations of the glass with PET-MAD, 6 runs (120 atoms): 4,976 to 8,808 s each on 4 vCPUs (AMD EPYC).", "r²SCAN relaxation of the glass in the DFT code, 6 runs (120 atoms): 245 to 860 s each on 16 vCPUs (AMD EPYC, Intel Xeon).", "levels of the glass in the DFT code, once with HSE06 and twice with dielectric-dependent PBE0, 6 runs (120 atoms): 356 to 1,437 s each on 16 vCPUs (AMD EPYC, Intel Xeon).", "melt and quench of the insulator on the channel with PET-MAD, 10 runs (288 atoms): 766 to 1,817 s each on 16 vCPUs (AMD EPYC, Intel Xeon).", "r²SCAN relaxation of the stack in the DFT code, 10 runs (384 atoms): 194 to 613 s each on 16 vCPUs (AMD EPYC, Intel Xeon)."]}